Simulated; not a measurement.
{"formula": "Fe2O3", "space_group": "R-3c", "property": "electronic permittivity and Born charges", "method": {"name": "HSE06 perturbation theory, with the ions held, on the structure from r²SCAN+U (U = 2.5 eV on Fe), in its magnetic order", "program": "dft", "known_error": "In our tests of HSE06 on 15 magnetic insulators, beside four in which it gave no value or didn't finish, the electronic permittivity was typically 6% from the measured one, and no crystal's mean error was much over 10%, except in two compounds of Eu, whose values were 20 and 51% too high."}, "notes": ["The indices and the reflectance, at normal incidence, hold well below the gap and above the vibrations, and the polarisability is by Clausius and Mossotti's relation. A single permittivity is a mean over directions, and the single index and the reflectance follow from the mean electronic permittivity. The principal indices are listed lowest first, and the birefringence is their spread.", "Tensors have x along a and y in the plane of a and b, and a Born tensor is that of the atom at its site's listed position, with a row for each direction of the field.", "The structure's stability wasn't tested in HSE06.", "The remaining notes are on the crystal's structure and ground state.", "In our tests on oxides, the gap in r²SCAN with a U missed measured ones by 0.5 eV on average, and was about as often too wide as too narrow.", "r²SCAN+U can choose the wrong magnetic order, or give one to a crystal that really has none."], "values": {"electronic_permittivity": 6.1, "refractive_index": 2.47, "principal_refractive_indices": [2.393, 2.506, 2.506], "birefringence": 0.112, "reflectance_below_the_gap": 0.179, "electronic_polarisability_Å3_per_formula_unit": 7.62, "electronic_permittivity_tensor": [[6.28, 0, 0], [0, 6.28, 0], [0, 0, 5.73]], "born_charges_e": [{"site": "Fe", "mean": 3.88, "tensor": [[4.08, 0.07, 0], [-0.07, 4.08, 0], [0, 0, 3.49]]}, {"site": "O", "mean": -2.59, "tensor": [[-2.85, 0, 0], [0, -2.59, 0.71], [0, 0.79, -2.33]]}]}, "measured": ["Measured: electronic permittivity 7 (single crystal, in the basal plane, infrared reflectivity).", "Measured: electronic permittivity 6.7 (single crystal, along c, infrared reflectivity).", "Measured: refractive index 3 (approximate).", "Measured: refractive index 2.9 (hematite).", "Measured: refractive index 2.9 (hematite, visible light, approximate average value).", "Measured: size of the birefringence 0.28 (haematite, at 589 nm).", "Measured: size of the birefringence 0.28 (hematite, at 589 nm, approximate)."], "structure": {"cell": {"a": 5.048, "c": 13.784}, "sites": [["Fe", "12c", 0, 0, 0.145], ["O", "18e", 0.3055, 0, 0.25]], "relaxed_in": "r²SCAN+U (U = 2.5 eV on Fe)", "starting_structure": "a measured one from the Crystallography Open Database"}, "ground_state": {"method": "r²SCAN+U", "program": "dft", "energy_above_hull_meV_per_atom": 0, "magnetic_order": "antiferromagnetic"}, "run_times": {"this_property": ["HSE06 single point (10 atoms, 50 k-points, spin-polarised): 23 s on 16 vCPUs (AMD EPYC).", "HSE06 DFPT permittivity and Born charges with their ground state (10 atoms, 50 k-points, spin-polarised): 3.4 min on 16 vCPUs (AMD EPYC).", "Together these used 61 vCPU-minutes."]}}